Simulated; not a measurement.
{"property": "energy of a planar fault", "host": "GaN", "host_structure": "wurtzite", "fault": "inversion domain boundary of the type IDB* on (1 0 -1 0)", "condition": "+3% of normal strain", "series": ["The inversion domain boundary of the type IDB* on (1 0 -1 0) in wurtzite GaN, by normal strain"], "definition": "The energy is the excess over the perfect crystal, for each unit of the fault's area. The two elements change places across the boundary, and one side is shifted by c/2, so that as built no like atoms bond. The strain lies along the normal, with the plane's lattice held, and the crystal free to shear. Every functional's energy is at r²SCAN's constant normal stress, and counts the work done against that, which is most of the strain's effect, so their agreement on it says little.", "method": "r²SCAN, with plane waves and PAW, in a periodic cell of 88 atoms with no vacuum, and two boundaries in its 63 Å. Its structure was searched for in the unstrained neutral crystal. The learned potential PET-MAD relaxed 4 shaken starts, and 4 in cells doubled in the plane. r²SCAN relaxed the ideal structure, the potential's lowest and a shake of the best, with the atoms and the cell's third vector free. No atom was added or removed. The best was then shaken and relaxed again with the normal strain, so a quite different form that this favours would be missed. The plane waves faded out smoothly about a cutoff of 510 eV, with Gaussian smearing of 0.01 eV, and energies are taken to zero width. It was relaxed on 9×5×1 k-points, and its energy is on 14×9×1. The DFT code's search for lower electronic states ran on each final structure, and included magnetic ones. HSE06, PBEsol and LDA repeated it as single points on r²SCAN's structures, at 480, 480 and 480 eV. The structures were scaled by 1.000 for PBEsol and 0.991 for LDA, which brings the pure host to that functional's own volume. HSE06 took the coarser mesh, and its energies add r²SCAN's change from that to the finer one. TASK gave band edges alone. There is no spin–orbit coupling, and no vibration or temperature. Neighbours are listed out to 2.37 Å, or to 1.22 times the nearest one's distance if that is more.", "known_errors": "Boundaries of this sort haven't been checked against measurements. Cells half as long again moved 14 faults' energies by 1.2 mJ/m² (0.5%) on average, and at most by 9 (2.5%). A search with about three times the starts changed none of 19 boundaries drawn at random. The effect of strain or of carriers hasn't been checked against measurements.", "fault_energy_mJ_per_m2": {"r2SCAN": 273, "HSE06": 259, "PBEsol": 268, "LDA": 297}, "agreement": "The methods agree on the sign. They span 38, or 14% of their mean size.", "band_edges": {"about": "These are one-electron levels of the repeated cell, with no exciton. Each shift is from the perfect crystal's edge, aligned by the atoms' potentials midway between faults, and a narrowing over the gap means that the bands overlap. r²SCAN looked for the edges at the crystal's valleys and along lines of the plane's zone, and the other functionals took its best k-points, which are in the cell's first two reciprocal vectors. A share is a level's within 4 Å of a fault's middle, where 27% of the atoms lie. A level that the fault binds weakly or repels depends on the faults' spacing. A shift away from the gap comes from the repetition, and a lone fault has none. Against 12 measured falls of an exciton's energy at stacking faults, HSE06's narrowing had a median error of 23% (0.03 eV). It was within 15% for six of seven faults in 4H-SiC and 78% too large for the (4,1) fault, and 31 to 52% too small in GaN, ZnO and GaAs. Other boundaries' levels weren't checked. Cells half as long again moved five narrowings by 0.02 eV (14%) on average, and more than doubled 3C-SiC's, which is polar.", "HSE06": {"perfect_gap_eV": 2.94, "narrowing_eV": -0.014, "last_filled_level": {"shift_eV": -0.007, "share_near_a_fault": 0.16, "k_in_the_plane": [0.0, 0.0]}, "first_empty_level": {"shift_eV": 0.008, "share_near_a_fault": 0.26, "k_in_the_plane": [0.0, 0.0]}}, "r2SCAN": {"perfect_gap_eV": 2.111, "narrowing_eV": -0.014, "last_filled_level": {"shift_eV": -0.006, "share_near_a_fault": 0.16, "k_in_the_plane": [0.0, 0.0]}, "first_empty_level": {"shift_eV": 0.008, "share_near_a_fault": 0.26, "k_in_the_plane": [0.0, 0.0]}}, "TASK": {"perfect_gap_eV": 2.852, "narrowing_eV": -0.017, "last_filled_level": {"shift_eV": -0.006, "share_near_a_fault": 0.52, "k_in_the_plane": [0.0, 0.0]}, "first_empty_level": {"shift_eV": 0.011, "share_near_a_fault": 0.25, "k_in_the_plane": [0.0, 0.0]}}, "agreement_on_the_narrowing": "The methods agree on the sign. They span 0.003, or 20% of their mean size."}, "at_the_fault_r2SCAN": {"energy_for_each_cell_of_the_plane_meV": 280.9, "area_of_that_cell_ang2": 16.51, "on_the_coarser_mesh_mJ_per_m2": 273, "expansion_along_the_normal_ang": 0.053, "nearest_inequivalent_atoms": [{"element": "N", "height_ang": -4.77, "neighbours_ang": "3 Ga at 1.963, 1 Ga at 1.978", "bader_charge_e": -1.66}, {"element": "Ga", "height_ang": -4.76, "neighbours_ang": "3 N at 1.964, 1 N at 1.979", "bader_charge_e": 1.66}, {"element": "Ga", "height_ang": -3.82, "neighbours_ang": "3 N at 1.962, 1 N at 1.984", "bader_charge_e": 1.66}, {"element": "N", "height_ang": -3.8, "neighbours_ang": "3 Ga at 1.963, 1 Ga at 1.986", "bader_charge_e": -1.66}, {"element": "N", "height_ang": -1.94, "neighbours_ang": "2 Ga at 1.948, 1 Ga at 1.958, 1 Ga at 1.984", "bader_charge_e": -1.66}, {"element": "Ga", "height_ang": -1.91, "neighbours_ang": "2 N at 1.945, 1 N at 1.958, 1 N at 1.986", "bader_charge_e": 1.67}, {"element": "Ga", "height_ang": -1.0, "neighbours_ang": "2 N at 1.948, 2 N at 1.986", "bader_charge_e": 1.66}, {"element": "N", "height_ang": -0.98, "neighbours_ang": "2 Ga at 1.945, 2 Ga at 1.986", "bader_charge_e": -1.67}]}, "perfect_crystal_r2SCAN": {"space_group": "P6_3mc (186)", "unstrained_cell_to_which_the_indices_refer": {"a_ang": 3.184, "b_ang": 3.184, "c_ang": 5.184, "alpha": 90.0, "beta": 90.0, "gamma": 120.0}, "bulk_modulus_at_fixed_shape_and_sites_GPa": 197, "unstrained_gap_eV": 2.37, "stress_xx_yy_zz_GPa_tension_positive": [3.5, 2.6, 10.3], "atoms": [{"element": "N", "neighbours_ang": "3 Ga at 1.964, 1 Ga at 1.977", "bader_charge_e": -1.66}, {"element": "Ga", "neighbours_ang": "3 N at 1.964, 1 N at 1.977", "bader_charge_e": 1.66}]}, "structure_r2SCAN": {"space_group": "Pnnm (58)", "cell_ang": [[3.184, 0.0, 0.0], [0.0, 5.184, 0.0], [0.0, 0.0, 62.582]], "atoms_ang": ["Ga 0.000 -0.033 0.891", "N 0.000 3.186 0.880", "Ga 1.592 2.559 1.845", "N 1.592 0.594 1.856", "Ga 1.592 -0.033 3.731", "N 1.592 3.186 3.719", "Ga 0.000 2.559 4.684", "N 0.000 0.594 4.696", "Ga 0.000 -0.033 6.571", "N 0.000 3.186 6.559", "Ga 1.592 2.558 7.523", "N 1.592 0.593 7.536", "Ga 1.592 -0.032 9.413", "N 1.592 3.186 9.399", "Ga 0.000 2.555 10.357", "N 0.000 0.593 10.376", "Ga 0.000 -0.033 12.261", "N 0.000 3.193 12.236", "Ga 1.592 2.572 13.172", "N 1.592 0.585 13.192", "N 1.592 2.642 15.154", "Ga 1.592 0.655 15.175", "N 0.000 0.033 16.111", "Ga 0.000 3.259 16.085", "N 0.000 2.633 17.970", "Ga 0.000 0.671 17.989", "N 1.592 0.040 18.948", "Ga 1.592 3.258 18.934", "N 1.592 2.633 20.811", "Ga 1.592 0.668 20.824", "N 0.000 0.040 21.788", "Ga 0.000 3.259 21.776", "N 0.000 2.633 23.651", "Ga 0.000 0.667 23.662", "N 1.592 0.040 24.627", "Ga 1.592 3.260 24.616", "N 1.592 2.633 26.491", "Ga 1.592 0.667 26.502", "N 0.000 0.040 27.467", "Ga 0.000 3.260 27.456", "N 0.000 2.632 29.331", "Ga 0.000 0.667 29.342", "N 1.592 0.040 30.307", "Ga 1.592 3.260 30.296", "N 1.592 2.633 32.171", "Ga 1.592 0.667 32.182", "N 0.000 0.040 33.147", "Ga 0.000 3.260 33.136", "N 0.000 2.633 35.010", "Ga 0.000 0.667 35.022", "N 1.592 0.040 35.987", "Ga 1.592 3.260 35.975", "N 1.592 2.632 37.850", "Ga 1.592 0.667 37.862", "N 0.000 0.041 38.827", "Ga 0.000 3.260 38.814", "N 0.000 2.632 40.690", "Ga 0.000 0.666 40.704", "N 1.592 0.041 41.667", "Ga 1.592 3.264 41.648", "N 1.592 2.625 43.527", "Ga 1.592 0.667 43.552", "N 0.000 0.049 44.483", "Ga 0.000 3.247 44.463", "Ga 0.000 -0.021 46.466", "N 0.000 3.177 46.445", "Ga 1.592 2.559 47.377", "N 1.592 0.601 47.402", "Ga 1.592 -0.037 49.281", "N 1.592 3.185 49.262", "Ga 0.000 2.560 50.225", "N 0.000 0.594 50.239", "Ga 0.000 -0.034 52.115", "N 0.000 3.186 52.102", "Ga 1.592 2.559 53.067", "N 1.592 0.594 53.079", "Ga 1.592 -0.034 54.953", "N 1.592 3.186 54.942", "Ga 0.000 2.559 55.907", "N 0.000 0.594 55.918", "Ga 0.000 -0.033 57.793", "N 0.000 3.186 57.782", "Ga 1.592 2.559 58.747", "N 1.592 0.594 58.758", "Ga 1.592 -0.033 60.633", "N 1.592 3.186 60.622", "Ga 0.000 2.559 61.587", "N 0.000 0.594 61.598"]}, "run_times": ["r²SCAN relaxation of the perfect crystal, in the DFT code (4 atoms): 12 s on 8 vCPUs (AMD EPYC).", "a search of a boundary's structures on the learned potential PET-MAD (88 atoms): 112 s on 16 vCPUs (AMD EPYC).", "r²SCAN relaxation of a fault, with single points of it and of the perfect crystal, in the DFT code, in which at least one calculation stopped for want of memory (88 atoms): 1,019 s on 16 vCPUs (AMD EPYC).", "r²SCAN relaxation of a fault under its strain or carriers, with single points of it and of the perfect crystal, in the DFT code (88 atoms): 2,819 s on 16 vCPUs (Intel Xeon).", "HSE06 single points on r²SCAN's structures, in the DFT code (88 atoms): 1,069 s on 32 vCPUs (AMD EPYC).", "PBEsol search for the perfect crystal's volume, in the DFT code (4 atoms): 4 s on 8 vCPUs (AMD EPYC).", "PBEsol single points on r²SCAN's structures, in the DFT code (88 atoms): 52 s on 32 vCPUs (Intel Xeon).", "PBEsol single points on r²SCAN's structures, in the DFT code (88 atoms): 226 s on 16 vCPUs (Intel Xeon).", "LDA search for the perfect crystal's volume, in the DFT code (4 atoms): 4 s on 8 vCPUs (AMD EPYC).", "LDA single points on r²SCAN's structures, in the DFT code (88 atoms): 84 s on 32 vCPUs (Intel Xeon).", "LDA single points on r²SCAN's structures, in the DFT code (88 atoms): 437 s on 16 vCPUs (Intel Xeon).", "TASK single points on r²SCAN's structures, in the DFT code, 2 runs (88 atoms): 228 to 272 s each on 16 vCPUs (AMD EPYC, Intel Xeon)."]}